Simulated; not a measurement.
{"formula": "LiAuCl4", "space_group": "C2/c", "property": "refractive index and optical absorption", "method": {"name": "r²SCAN by independent particles, moved to HSE06's gap, without excitons, local fields, phonons or spin–orbit coupling", "program": "dft", "known_error": "In our tests on 54 crystals with direct gaps over 1.2 eV, it missed the refractive index measured below the gap by 3% on average, while Abbe numbers were about a quarter too high, and absorption near the edge was often only half the measured."}, "notes": ["If p, d or f levels of Au form a band edge, spin–orbit coupling mixes them, which can brighten a weak or forbidden transition, though not one that parity forbids.", "If this gap lies between the filled and the empty d levels of Au, excitations within that shell can absorb light far below it.", "The onsets share the error of HSE06's gap. In our one test on a compound with trivalent Cu, Ag or Au, the mixed-valent AgO, HSE06's gap was a few tenths of an eV narrower than the measured one, though it often overstates other metals' gaps between d levels.", "Coordinates of k are in the reciprocal axes of the conventional cell.", "The remaining notes are on the crystal's structure and ground state.", "In our tests on compounds of Rh, Ir, Pd, Pt or Au with oxygen or a halogen, the gap in r²SCAN was typically 30 to 50% narrower than HSE06's, which may itself be too wide."], "caution": "The crystal's structure or ground state is in some doubt; see the notes after the results.", "values": {"refractive_index_at_long_wavelengths": 1.98, "electronic_permittivity": 3.93, "refractive_index_at_589_nm": 2.09, "refractive_index_at_589_nm_by_polarisation": {"nearly perpendicular to the ab plane": 2.03, "along b": 2.08, "at 3° from a": 2.17}, "birefringence_at_long_wavelengths": 0.13, "birefringence_at_589_nm": 0.144, "abbe_number": 10, "onset_of_direct_absorption_at_1_per_μm_eV": 3.18, "onset_above_band_gap_eV": 0.11, "onset_of_direct_absorption_at_10_per_μm_eV": 3.51, "direct_absorption_at_589_nm_per_μm": 0, "efficiency_of_an_ideal_solar_cell_0.5_μm_thick_by_direct_absorption_percent": 2.8}, "structure": {"cell": {"a": 9.883, "b": 8.013, "c": 7.656, "beta": 94.14}, "sites": [["Li", "4e", 0, 0.5072, 0.25], ["Au", "4c", 0.25, 0.25, 0], ["Cl", "8f", 0.0181, 0.2774, 0.0066], ["Cl", "8f", 0.2489, 0.4614, 0.7958]], "relaxed_in": "r²SCAN", "starting_structure": "a guess, made by putting other elements into another crystal's structure, and relaxing or resizing it with learned potentials"}, "ground_state": {"method": "r²SCAN", "program": "dft", "energy_above_hull_meV_per_atom": 0, "magnetic_order": "none"}, "notes_on_the_results": {"notes": ["Every transition is moved up by 1.01 eV, which makes the least direct gap 3.15 eV, as in HSE06. The band gap in HSE06 is 3.07 eV, and without phonons nothing is absorbed between the two.", "The transition across r²SCAN's least direct gap, at a point near k = (0.95, 0.19, 0.15), is forbidden or nearly so: its Kane energy 2|p|²/m is under 0.01 eV. The first transition at that point whose mean Kane energy is 1 eV or more lies 2.29 eV higher.", "The polarisations' onsets lie close together: their spread, from where one reaches 1 per μm to where all do, is 0.02 eV.", "Up to 10 eV, the mean ε₂, smoothed by 0.1 eV, has peaks of 5.7 at 4.0 eV and 5.5 at 5.7 eV.", "Sunlight (AM1.5G) offers 1.5 mA/cm² above the band gap of 3.07 eV, of which a film 500 nm thick on a mirror, with no reflection at its front, absorbs 1.1 by direct transitions. With only the radiative loss of a perfect absorber with that gap, a film's efficiency would be 2.8%.", "In hindsight, the test on AgO probably shows no error of HSE06's.", "The remaining notes are on the crystal's structure and ground state.", "Only estimates put some other structures of this formula higher, so one may still be lower. They rest partly on a stored DFT result in the DFT code's r²SCAN+rVV10, shifted by a fit to the scale of the DFT code's r²SCAN, and partly on structures that a learned potential relaxed, and DFT didn't."]}, "run_times": {"this_property": ["HSE06 single point with band energies (12 atoms, 32 k-points, bands at 2 k-points): 20 s on 16 vCPUs (Intel Xeon).", "r²SCAN single point with independent-particle optics (12 atoms, 60 k-points, 30-point k-mesh for the optics, 106 bands, k·p interpolation between the k-points): 60 s on 4 vCPUs (Intel Xeon).", "r²SCAN single point with independent-particle optics (12 atoms, 60 k-points, 1 k-point for the optics, 22 empty bands): 30 s on 4 vCPUs (Intel Xeon).", "Together these used 11 vCPU-minutes."]}}